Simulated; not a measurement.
{"material": "GaN with Y on 16.7% of the cation sites, as a (0001) film at -1% biaxial strain", "series": ["GaN with 8 X on cation sites, in a cell of 48 formula units, as a film at -1% strain: the element X changes", "Wurtzites with 8 Y on cation sites, in a cell of 48 formula units, as a film at -1% strain: the host changes", "GaN with n Y on cation sites, in a cell of 48 formula units, as a film at -1% strain: the number n changes", "GaN with 8 Y on cation sites, in a cell of 48 formula units, as a film: the strain changes"], "method": "Plane-wave PAW DFT in our DFT code, with static nuclei, in a neutral periodic cell of 48 formula units, Ga40Y8N48. Structures were searched with the learned potential PET-MAD, which also proposed the steps, and relaxed on r²SCAN+rVV10's forces at the k-point (¼, ¼, ¼). Values in r²SCAN, PBEsol and LDA are each relaxed again in that functional, on its own lattice, and HSE06's are single points on the r²SCAN+rVV10 structures. Energies, gaps and charges are taken on four k-points that include Γ, after a search for lower electronic states, which also tries spin in the main method, and in the others if the gap is narrow. A gap is between the last filled and the first empty level there, a defect's included. The smooth cutoff is centred at 570 eV, or 510 eV in HSE06. The film is a bulk cell with no surfaces, whose plane is held at this strain from the same composition's stress-free wurtzite phase (positive is tensile). Its height is free. The cations are in one fixed quasi-random arrangement. Coordinations are Hoppe's effective ones, with their weighted bond lengths. The dopants' and vacancies' sites aren't searched again in the reversed state, so it can differ in energy. Uniform reversal is a climbing elastic band on which the columns of atoms along c are held in step. The atoms are otherwise free. A barrier is its top over the starting state. That top wasn't tested for a second unstable direction, so a lower way may lie beside it. The polarisation is half the charge that a reversal moves along c, by Berry phases. Those phases, and the images' and the reversed state's energies, are at (¼, ¼, ¼). The steepest slope is the field along c at which the band's own path would run downhill throughout. Nothing is relaxed in a field, so it only estimates the intrinsic coercive field. Real films switch by nuclei and moving walls, at lower fields. The free path holds no atoms, and its barrier depends on the cell's size. It was searched with PET-MAD, on which its way between the saddles rests. The other methods have only the saddle that is highest in the main one.", "known_errors": ["The checks against measurements give mean differences, for r²SCAN+rVV10 unless another method is named. Our marks were set beforehand. A value's is in brackets, and changes between compositions or stresses have to be within 50% of their size, with 80% going the right way.", "The polarisation, against the remanent one of AlScN, AlBN, AlYN, AlGdN, GaScN and ZnMgO films: 7% off on 15 values (mark 10%); the changes are 37% off; 6 of 6 go the right way. This met our marks.", "The steepest slope of a uniform reversal's energy against its polarisation, in stress-free cells, against alloy films' coercive fields: 4.0 times as large on 9 values (mark 50%). This missed our marks. In clamped AlScN it's 6 times. Films switch by nuclei and moving walls.", "That slope's relative changes, against those of coercive fields: the changes are 39% off; 12 of 14 go the right way. This met our marks.", "Barriers have no measured values. Other dopants weren't checked, nor the effects of vacancies.", "VASP's r²SCAN+rVV10 differs by 1% on 6 barriers (of 228 meV per formula unit on average).", "In undoped crystals, on 24 barriers (of 409 meV per formula unit on average), the differences from the RPA are 3% for r²SCAN+rVV10, 4% for r²SCAN, 8% for PBEsol, 4% for LDA and 2% for HSE06.", "The free path is searched twice, the second time harder, and the lower sound one is kept. ", "Our DFT code warns that the Berry phases' mesh is coarse, but 2×2×4 k-points changed 7 polarisations by 0.2% at most.", "Another quasi-random arrangement of the dopants changed 12 uniform barriers by 4% on average, and 19 meV per formula unit at most."], "starting_state": {"r²SCAN+rVV10": {"a_A": 3.252, "c_A": 5.289, "c_over_a": 1.627, "mean_u": 0.3785, "least_and_most_buckling_of_a_column_A": [0.34, 0.74], "volume_per_cation_site_A3": 24.21, "by_element": {"Ga": {"coordination": 4.0, "bond_A": 1.951, "bader_charge_e": 1.64}, "Y": {"coordination": 4.0, "bond_A": 2.205, "bader_charge_e": 1.99}, "N": {"coordination": 3.8, "bond_A": 1.97, "bader_charge_e": -1.7}}, "mean_stress_in_the_plane_GPa": -3.4}, "gap_eV": {"r²SCAN+rVV10": 2.36, "HSE06": 3.26}}, "uniform_reversal": {"by the layered hexagonal structure": {"motion": "Each buckled layer flattens, and buckles the other way.", "barrier_meV_per_formula_unit": {"r²SCAN+rVV10": 491.4, "r²SCAN": 478.3, "PBEsol": 463.8, "LDA": 489.3, "HSE06": 486.0}, "polarisation_uC_per_cm2": {"r²SCAN+rVV10": 125.5, "r²SCAN": 124.8, "PBEsol": 125.2, "LDA": 127.7}, "steepest_slope_as_a_field_there_and_back_MV_per_cm": {"r²SCAN+rVV10": [39.9, 39.7], "r²SCAN": [39.4, 39.0], "PBEsol": [37.7, 37.7], "LDA": [40.4, 40.3]}, "reversed_state's_energy_meV_per_formula_unit": {"r²SCAN+rVV10": 3.9, "r²SCAN": 3.7, "PBEsol": 3.2, "LDA": 3.7}, "r²SCAN+rVV10": {"anions'_mean_travel_against_the_cations_A": 1.285, "effective_charge_of_an_anion_over_that_travel_e": -2.95, "images": {"charge_switched_uC_per_cm2": [0.0, 1.4, 9.0, 28.6, 55.6, 88.5, 125.2, 161.9, 194.7, 222.1, 242.3, 249.7, 250.9], "energy_meV_per_formula_unit": [0.0, 2.8, 27.4, 123.5, 283.2, 431.9, 491.8, 432.7, 285.9, 123.7, 26.8, 5.8, 3.9], "largest_force_left_eV_per_A": 0.03}}, "top": {"r²SCAN+rVV10": {"a_A": 3.252, "c_A": 5.3, "c_over_a": 1.63, "mean_u": 0.4995, "least_and_most_buckling_of_a_column_A": [-0.01, 0.02], "volume_per_cation_site_A3": 24.26, "by_element": {"Ga": {"coordination": 3.1, "bond_A": 1.853, "bader_charge_e": 1.65}, "Y": {"coordination": 4.1, "bond_A": 2.185, "bader_charge_e": 2.0}, "N": {"coordination": 2.9, "bond_A": 1.869, "bader_charge_e": -1.71}}, "mean_stress_in_the_plane_GPa": -17.7}, "gap_eV": {"r²SCAN+rVV10": 2.18, "HSE06": 2.97}}}}, "lowest_free_path_found": {"search": "PET-MAD relaxed 10 paths, towards 1 reversed state. The one that was kept, by its r²SCAN+rVV10 top, began as the route by the layered hexagonal structure, taken by single columns. It has 18 high summits in PET-MAD, of which r²SCAN+rVV10 refined 1.", "barrier_meV_per_formula_unit": {"r²SCAN+rVV10": 97.1, "r²SCAN": 91.8, "PBEsol": 91.7, "LDA": 97.7, "HSE06": 90.4}, "r²SCAN+rVV10": {"barrier_eV_per_cell": 4.66, "barrier_over_the_lowest_uniform_one": 0.2, "columns_at_the_top": {"under a fifth of the way": 16, "on their way": 1, "over four fifths of the way": 7}}, "top": {"r²SCAN+rVV10": {"a_A": 3.252, "c_A": 5.364, "c_over_a": 1.65, "mean_u": 0.4507, "least_and_most_buckling_of_a_column_A": [-0.75, 0.77], "volume_per_cation_site_A3": 24.56, "by_element": {"Ga": {"coordination": 3.9, "bond_A": 1.941, "bader_charge_e": 1.65}, "Y": {"coordination": 4.0, "bond_A": 2.209, "bader_charge_e": 2.0}, "N": {"coordination": 3.7, "bond_A": 1.958, "bader_charge_e": -1.71}}, "mean_stress_in_the_plane_GPa": -5.2}, "gap_eV": {"r²SCAN+rVV10": 2.16, "HSE06": 3.01}}}, "changes": {"from": "GaN with Y on 16.7% of the cation sites, as a (0001) film at 0% biaxial strain", "the barrier to uniform reversal by the layered hexagonal structure, in meV per formula unit": {"r²SCAN+rVV10": 44.7, "r²SCAN": 38.8, "PBEsol": 43.6, "LDA": 47.1, "HSE06": 40.8, "methods_agree_on_the_sign": "yes"}, "the barrier on the lowest free path found, in meV per formula unit": {"r²SCAN+rVV10": 1.8, "r²SCAN": 2.2, "PBEsol": 1.9, "LDA": 1.4, "HSE06": 2.9, "methods_agree_on_the_sign": "too close to tell"}, "the polarisation that reverses by the layered hexagonal structure, in μC/cm²": {"r²SCAN+rVV10": 4.8, "r²SCAN": 4.7, "PBEsol": 4.7, "LDA": 4.9, "methods_agree_on_the_sign": "yes"}}, "r²SCAN+rVV10_structure_at_the_top_by_the_layered_hexagonal_structure": {"cell_A": [[9.755, 0.0, 0.0], [0.0, 11.264, 0.0], [0.0, 0.0, 10.6]], "fractional_positions": {"Ga": "0.9985 0.0055 0.9734; 0.1639 0.2481 0.9563; 0.9988 0.1644 0.2260; 0.1709 0.4078 0.2422; 0.9899 0.9988 0.4636; 0.1568 0.2435 0.4816; 0.9910 0.1697 0.7148; 0.1620 0.4072 0.6966; 0.0085 0.4968 0.9551; 0.1554 0.7570 0.9598; 0.0065 0.6786 0.2134; 0.1657 0.9288 0.1901; 0.9944 0.5021 0.4860; 0.1554 0.7512 0.4659; 0.9930 0.6694 0.7256; 0.1563 0.9277 0.7390; 0.3311 0.0046 0.9640; 0.4970 0.2518 0.9549; 0.3276 0.1733 0.2189; 0.5058 0.3951 0.2250; 0.5084 0.2443 0.4911; 0.3270 0.1589 0.7192; 0.3310 0.4913 0.9656; 0.4947 0.7459 0.9569; 0.4939 0.9303 0.2189; 0.5053 0.7499 0.4867; 0.5039 0.9204 0.7179; 0.8366 0.2578 0.9745; 0.6670 0.1590 0.2164; 0.6726 0.9984 0.4737; 0.8304 0.2493 0.4695; 0.6741 0.1623 0.7266; 0.8416 0.4208 0.7248; 0.6679 0.5010 0.9827; 0.8375 0.7422 0.9750; 0.8397 0.9185 0.2238; 0.6786 0.5001 0.4680; 0.8365 0.7505 0.4645; 0.6823 0.6749 0.7232; 0.8379 0.9165 0.7150", "Y": "0.3298 0.9983 0.4670; 0.5180 0.4140 0.7262; 0.3145 0.6581 0.2042; 0.3381 0.4897 0.4700; 0.3221 0.6727 0.7260; 0.6681 0.9960 0.9671; 0.8506 0.4191 0.2183; 0.6588 0.6748 0.2229", "N": "0.0003 0.0055 0.2075; 0.1584 0.2483 0.2101; 0.9945 0.1610 0.4836; 0.1415 0.4039 0.4780; 0.9919 0.0073 0.7291; 0.1626 0.2437 0.7272; 0.9944 0.1703 0.9568; 0.1689 0.4121 0.9611; 0.0402 0.5214 0.2242; 0.1479 0.7710 0.1636; 0.0002 0.6640 0.4907; 0.1407 0.9088 0.4636; 0.0054 0.5005 0.7163; 0.1394 0.7678 0.7618; 0.9947 0.6589 0.9476; 0.1664 0.9288 0.9655; 0.3279 0.0088 0.2314; 0.5018 0.2349 0.2126; 0.3331 0.1910 0.4652; 0.5345 0.4054 0.4995; 0.3265 0.9947 0.6991; 0.4984 0.2241 0.7314; 0.3321 0.1680 0.9719; 0.4988 0.4187 0.9486; 0.3439 0.4698 0.2490; 0.4775 0.7736 0.2220; 0.3286 0.6851 0.4706; 0.5214 0.9107 0.5013; 0.3226 0.4885 0.6880; 0.5197 0.7533 0.7209; 0.3282 0.6582 0.9620; 0.4759 0.9071 0.9351; 0.6666 0.9952 0.2010; 0.8306 0.2319 0.2453; 0.6687 0.1599 0.4809; 0.8375 0.4167 0.4521; 0.6759 0.9981 0.7395; 0.8287 0.2588 0.6982; 0.6705 0.1866 0.9614; 0.8432 0.4206 0.9904; 0.6494 0.4881 0.1865; 0.8524 0.7569 0.2546; 0.6660 0.6623 0.4557; 0.8298 0.9171 0.4489; 0.7000 0.5191 0.7629; 0.8373 0.7570 0.6841; 0.6648 0.6731 0.9893; 0.8551 0.9012 0.9893"}}, "run_times": ["one route's r²SCAN+rVV10 relaxations and elastic bands in our DFT code, with starts and steps from PET-MAD (96 atoms): 1,019 s on 8 vCPUs (AMD EPYC).", "a search for paths with PET-MAD, and its r²SCAN+rVV10 saddles in our DFT code, 2 runs (96 atoms): 3,577 to 9,370 s each on 16 vCPUs (Intel Xeon).", "r²SCAN+rVV10 single points in our DFT code, with a search for lower electronic states and Bader charges (96 atoms): 2,776 s on 8 vCPUs (Intel Xeon).", "the phases, bands and saddle relaxed again in r²SCAN, in our DFT code, with steps from PET-MAD (96 atoms): 976 s on 8 vCPUs (Intel Xeon).", "r²SCAN single points in our DFT code, with a search for lower electronic states (96 atoms): 395 s on 8 vCPUs (Intel Xeon).", "the phases, bands and saddle relaxed again in PBEsol, in our DFT code, with steps from PET-MAD (96 atoms): 641 s on 8 vCPUs (Intel Xeon).", "PBEsol single points in our DFT code, with a search for lower electronic states (96 atoms): 86 s on 8 vCPUs (Intel Xeon).", "the phases, bands and saddle relaxed again in LDA, in our DFT code, with steps from PET-MAD (96 atoms): 784 s on 8 vCPUs (Intel Xeon).", "LDA single points in our DFT code, with a search for lower electronic states (96 atoms): 78 s on 8 vCPUs (Intel Xeon).", "HSE06 single points in our DFT code, with a search for lower electronic states (96 atoms): 1,097 s on 16 vCPUs (Intel Xeon).", "r²SCAN+rVV10 single points in our DFT code, with a search for lower electronic states and Berry phases (96 atoms): 657 s on 8 vCPUs (Intel Xeon).", "r²SCAN single points in our DFT code, with a search for lower electronic states and Berry phases (96 atoms): 787 s on 8 vCPUs (Intel Xeon).", "PBEsol single points in our DFT code, with a search for lower electronic states and Berry phases (96 atoms): 315 s on 8 vCPUs (Intel Xeon).", "LDA single points in our DFT code, with a search for lower electronic states and Berry phases (96 atoms): 467 s on 8 vCPUs (Intel Xeon)."]}